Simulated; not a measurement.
{"material": "amorphous Ta₄₄Ti₃₀Si₂₁La₅ oxide", "nominal_atomic_percent": {"La": 1.56, "O": 68.7, "Si": 6.57, "Ta": 13.77, "Ti": 9.39}, "how_its_cells_were_made": "The learned potential PET-MAD-S 1.6 cooled 6 melts of about 100 atoms (starting temperature 4100 to 4400 K) at 91 to 97 K/ps, with its pressure corrected to DFT's, to 45% of their starting temperature, and then to 300 K in a few ps. VASP, in r²SCAN+rVV10 without spin, then relaxed each glass's atoms and volume at 0 K. Springs kept the hot anions from pairing. So fast a quench leaves more disorder than a real glass has, and the composition may really crystallise or unmix.", "cell": "Number 6 of 6. One cell's values scatter about the glass's.", "atoms_in_the_cell": {"La": 2, "O": 68, "Si": 6, "Ta": 14, "Ti": 9}, "structure": {"method": "A learned potential's quench, last relaxed in r²SCAN+rVV10 by our DFT code.", "cubic_cell_side_angstrom": 10.845, "positions_angstrom": {"La": [[3.55, 2.49, 10.03], [4.58, 5.75, 5.03]], "O": [[10.71, 0.76, 3.58], [1.42, 6.2, 3.2], [2.24, 8.24, 9.81], [7.81, 2.76, 8.46], [7.37, 10.82, 7.38], [5.06, 10.41, 2.43], [8.05, 5.81, 5.53], [2.12, 4.42, 5.25], [8.87, 1.5, 6.18], [6.82, 9.72, 0.31], [6.93, 7.87, 9.34], [7.92, 7.98, 7.03], [2.34, 1.93, 3.89], [2.75, 5.94, 0.61], [0.68, 9.91, 10.26], [5.76, 5.88, 1.22], [9.52, 2.37, 1.3], [9.71, 3.81, 7.2], [0.52, 9.3, 3.35], [6.43, 5.23, 3.62], [7.87, 7.01, 0.81], [4.39, 8.36, 5.71], [9.19, 10.23, 1.43], [7.03, 3.65, 1.77], [5.54, 4.15, 6.62], [2.97, 9.79, 3.97], [0.54, 5.65, 7.0], [0.45, 8.78, 7.92], [4.45, 8.8, 0.04], [1.82, 7.55, 5.25], [10.25, 4.48, 4.66], [4.23, 3.67, 1.14], [2.29, 10.3, 6.92], [6.44, 7.57, 4.38], [7.31, 5.54, 8.23], [8.77, 5.76, 2.77], [5.95, 3.92, 10.21], [2.51, 0.38, 9.41], [3.58, 4.71, 3.28], [6.03, 1.76, 5.66], [0.47, 3.45, 9.44], [6.76, 1.21, 1.26], [3.11, 7.07, 7.67], [9.21, 8.95, 9.96], [2.06, 0.32, 1.45], [0.19, 4.82, 1.61], [0.82, 2.27, 5.94], [5.17, 2.32, 8.21], [3.81, 7.45, 3.41], [0.93, 6.2, 9.42], [9.5, 4.8, 10.46], [4.83, 6.5, 9.79], [4.45, 0.4, 0.12], [8.45, 0.57, 9.95], [5.92, 8.16, 2.09], [10.14, 7.19, 5.06], [8.03, 0.54, 3.54], [8.54, 8.28, 3.22], [10.46, 0.85, 8.14], [3.5, 2.41, 6.17], [8.42, 2.91, 4.07], [8.82, 9.72, 5.22], [2.29, 8.65, 1.52], [3.09, 4.52, 8.9], [6.03, 10.04, 4.91], [1.75, 3.09, 0.95], [10.65, 7.37, 0.71], [9.48, 6.76, 8.77]], "Si": [[5.03, 2.59, 6.62], [7.9, 7.05, 8.35], [5.74, 10.84, 1.02], [2.21, 2.8, 5.28], [8.45, 10.07, 10.83], [5.74, 4.25, 0.96]], "Ta": [[5.0, 8.99, 3.7], [2.81, 9.82, 0.08], [2.78, 8.49, 6.53], [2.37, 4.71, 1.9], [10.46, 4.9, 8.58], [8.33, 7.71, 5.21], [7.35, 0.38, 5.5], [9.48, 10.01, 3.29], [2.98, 6.24, 9.47], [1.01, 10.56, 8.39], [1.68, 0.25, 3.24], [0.1, 8.04, 9.75], [0.66, 5.84, 5.15], [5.92, 7.61, 0.06]], "Ti": [[6.47, 3.91, 8.46], [2.02, 7.98, 3.15], [9.5, 6.06, 1.03], [10.78, 3.42, 0.46], [7.01, 6.74, 2.6], [9.97, 2.85, 5.68], [8.0, 2.13, 2.25], [8.15, 4.7, 4.11], [8.54, 1.1, 8.22]]}}, "density": {"method": "The volume that VASP's r²SCAN+rVV10 gave after the learned potential's quench.", "known_error": "It was 4% from the measured density (root mean square) in 45 oxide glasses and dense films.", "g_per_cm3": 5.86}, "thermal_conductivity": {"method": "Calculated by the harmonic theory of Allen and Feldman, in r²SCAN+rVV10 without spin, by our plane-wave PAW DFT code. That relaxed the cell's atoms again at its volume, to 0.003 eV/Å, and found its force constants by perturbation theory, at 500 eV and Γ. They were interpolated to 4×4×4 wavevectors, with the long-ranged forces of the Born charges. A mode's diffusivity sums its couplings to the others by the heat flux, and we gave that sum's delta function a Gaussian's standard deviation of 1.3 meV, which is four spacings of the lower half of the modes. The modes have Bose–Einstein statistics, and the structure is frozen at every temperature. Anharmonicity, the long free paths of sound waves, any electrons' heat and a film's interfaces are left out.", "known_error": "It usually reads low, and it failed its check on films. For about 55 bulk oxide glasses at room temperature, it gave a median 0.8 of the measured value, and 0.65 to 1.1 for eight in ten. About a quarter of those were measured as diffusivities, which we multiplied by our own heat capacities. For 19 oxide and nitride films the median was 0.8 too, but that range was 0.5 to 1.6, and it predicted the changes between one laboratory's films no better than assuming none. In–Zn and In–Ga–Zn oxides read 0.45 to 0.75, and no oxide of Hf or Zr could be checked. Other temperatures are nearly unchecked, and the cold values can be much lower still, as Si₃N₄'s was at 100 K.", "at_300_k_w_per_m_k": 0.772, "along_x_y_and_z_at_300_k_w_per_m_k": [0.806, 0.751, 0.76], "by_temperature_w_per_m_k": {"100 K": 0.364, "150 K": 0.513, "200 K": 0.625, "250 K": 0.709, "300 K": 0.772, "400 K": 0.858, "500 K": 0.909, "600 K": 0.941}}, "dielectric_response": {"method": "Perturbation theory in r²SCAN+rVV10 by our DFT code, on a shifted 2×2×2 mesh, with the ions' part from the harmonic modes at Γ. One soft mode can dominate that part in a cell.", "known_error": "These weren't themselves checked against measurements. In 356 oxide cells both constants were a median 2% above those of a method in VASP, whose static constant erred by about 25% against measured oxides. That one was 1.6 to 1.8 times too high for five of nine films with much La or Zr, and only 0.4 to 0.6 of the four highest measured constants, those of Nb₂O₅, SrTa₂O₆, LaLuO₃ and a bismuth borate.", "electronic_dielectric_constant": 4.22, "static_dielectric_constant": 18.9, "mean_born_charges_e": {"La": 4.6, "O": -2.36, "Si": 4.08, "Ta": 6.02, "Ti": 4.7}}, "run_times": ["r²SCAN+rVV10 relaxation, perturbation theory with a field and Allen–Feldman sums in our DFT code (99 atoms): 582 s on 16 vCPUs (AMD EPYC)."]}